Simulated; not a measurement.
{"formula": "AlNbO4", "space_group": "C2/m", "property": "point defect", "of": {"defect": "Si on Al's site"}, "method": {"name": "HSE06 supercell at one k-point, with the atoms held where r²SCAN left them after a search in PBEsol, and corrected for its size", "program": "VASP 6.6.1, with our DFT code for the band gap and the permittivities, and pydefect 0.10.1 for the correction", "known_error": "Twenty donors' levels were 0.13 eV from measured ones on average, but the eight deeper than 0.1 eV were 0.3 off and the worst 1.2."}, "notes": ["Charges from +1 to −1 were calculated, in a supercell of 96 atoms whose images lie 9.9 Å apart. There, at one mean-value k-point, away from Γ, VASP relaxed eight defect structures with PBEsol, and then, with r²SCAN, the best at each charge that the defect held. A relaxation stops, often at its first step in the second functional, once it is predicted to gain under 4 meV more in the first or 8 meV in the second, and that gain is counted. One that runs out of steps may have up to 50 meV left. The size correction (after Kumagai and Oba) uses a static permittivity of 9.6 to 15.5 by axis.", "Only the nearest neighbours are listed, so longer bonds may be left out.", "In such a compound of Nb, HSE06's gap may be too wide as well as too narrow, and the levels' depths err with it.", "The remaining notes are on the crystal's structure and ground state.", "In a wide-gap oxide of Ti, V, Nb, Ta, Mo or W, the gap in r²SCAN is typically 0 to 15% below the measured edge of absorption, by our tests."], "structure": {"cell": {"a": 12.135, "b": 3.766, "c": 6.482, "beta": 107.77}, "sites": [["Al", "4i", 0.2021, 0, 0.3235], ["Nb", "4i", 0.1047, 0, 0.7369], ["O", "4i", 0.0572, 0, 0.3624], ["O", "4i", 0.1409, 0, 0.0265], ["O", "4i", 0.2631, 0, 0.6418], ["O", "4i", 0.3575, 0, 0.2964]], "relaxed_in": "r²SCAN", "starting_structure": "a calculated one from the Materials Project"}, "values": {"host_band_gap_eV": 5.12, "stable_charges": [1, 0], "further_charges_may_be_stable": true, "transition_levels": [{"charges": "+1/0", "above_valence_band_eV": 4.61, "below_conduction_band_eV": 0.5}]}, "ground_state": {"method": "r²SCAN", "program": "our DFT code", "energy_above_hull_meV_per_atom": 0, "magnetic_order": "none"}, "notes_on_the_results": {"notes": ["VASP then ran HSE06 on two of the defect's structures and on the perfect cell, with the atoms held. Those are the states that were stable in r²SCAN or might become so, and the hybrid hasn't tested any other charge. The valence-band top is the perfect cell's highest level, moved by r²SCAN's step from its k-point to the true top, and the gap of 5.1 eV is HSE06's by our DFT code.", "As the Fermi level rises through the gap, the defect's charge goes from +1 to 0. (+1/0) lies 4.61 eV above the valence-band top and 0.50 eV below the conduction-band bottom. No negative state was found to be stable in the gap (but no starting structure put a second electron into the first one's distortion).", "Counting from the valence-band top, the study from r²SCAN's energies, in the same gap, has (+1/0) at 4.40 eV. That study's energy at a charge of 0 isn't plain r²SCAN's, whose self-interaction tends to spread a carrier. The trapped electron's energy is taken from its orbital, as calculated in the same structure without that carrier.", "At a charge of +1, it has 6 O at 1.75 to 1.85 Å, where Al had 6 O at 1.84 to 1.97 Å. At a charge of 0, with one unpaired electron and 74% of the atoms' spin on one Nb, it has 6 O at 1.71 to 1.85 Å, where Al had 6 O at 1.84 to 1.97 Å.", "With self-interaction taken out, the study in r²SCAN traps an electron 0.71 eV from the conduction-band bottom, at a charge of 0. Methods can differ by half an eV or more on such a carrier, even on one structure."]}, "run_times": {"this_property": ["Our DFT code, r²SCAN single point (12 atoms, 72 k-points): 6 s on 4 vCPUs (AMD EPYC).", "Our DFT code, HSE06 single point with band energies (12 atoms, 36 k-points, bands at 6 k-points): 28 s on 16 vCPUs (AMD EPYC).", "Our DFT code, r²SCAN single point with band energies (12 atoms, 128 k-points, bands at 4 k-points): 8 s on 4 vCPUs (AMD EPYC).", "Our DFT code, r²SCAN DFPT Γ-point phonons, permittivity and Born charges with their ground state (12 atoms, 72 k-points, further k-points of its own for the field's response): 14 s on 16 vCPUs (AMD EPYC).", "pydefect, finite-size charge corrections, 16 runs: 2 to 4 s each on 4 vCPUs (Intel Xeon), summing to 43 s.", "Its runs, timed or not, include those on the perfect crystal, and the semilocal search for the defect's structures."]}}